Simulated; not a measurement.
{"formula": "Rb3CeF7", "space_group": "Cm", "property": "Bader charges", "method": {"name": "r²SCAN, with Bader's analysis of the density", "program": "our DFT code", "known_error": "In our tests on over 100 crystals, our DFT code's and VASP's mean charges of an element differed by 0.01 e in the median, and by about 0.3 e at most, in perchlorates, where our DFT code's match a calculation with all the electrons."}, "notes": ["A Bader charge is not an oxidation state: in a salt it's usually smaller, and in an alloy it also counts how the atoms share the space.", "Our own script averages the atoms' charges, and gives any maximum of the density on a bond between two like atoms of a non-metal or metalloid to those atoms.", "The remaining notes are on the crystal's structure and ground state.", "The gap of a halide in r²SCAN is typically 25 to 35% too narrow, by our tests."], "values": {"mean_charges_e": {"Rb": 0.91, "Ce": 2.63, "F": -0.77}, "mean_basin_volumes_Å3": {"Rb": 26.2, "Ce": 15.4, "F": 17.2}}, "structure": {"cell": {"a": 9.018, "b": 8.588, "c": 7.345, "beta": 124.54}, "sites": [["Rb", "2a", 0, 0, 0], ["Rb", "4b", 0.0035, 0.2648, 0.5138], ["Ce", "2a", 0.4556, 0, 0.9792], ["F", "2a", 0.1523, 0, 0.7618], ["F", "2a", 0.366, 0, 0.2068], ["F", "2a", 0.6357, 0, 0.8621], ["F", "4b", 0.1308, 0.3197, 0.2251], ["F", "4b", 0.3726, 0.2152, 0.7746]], "relaxed_in": "r²SCAN", "starting_structure": "a calculated one from the Alexandria database"}, "ground_state": {"method": "r²SCAN", "program": "our DFT code", "energy_above_hull_meV_per_atom": 6, "magnetic_order": "none"}, "notes_on_the_results": {"notes": ["The basins leave out 9% of the cell, where the density is under 0.001 electrons per bohr³."]}, "run_times": {"this_property": ["Our DFT code, r²SCAN single point with Bader charges (11 atoms, 180 k-points): 65 s on 4 vCPUs (Intel Xeon)."]}}